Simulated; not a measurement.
{"formula": "Cu2GaBS4", "space_group": "I-4", "property": "refractive index and optical absorption", "method": {"name": "r²SCAN by independent particles, moved to HSE06's gap, without excitons, local fields, phonons or spin–orbit coupling", "program": "dft", "known_error": "In our tests on 54 crystals with direct gaps over 1.2 eV, it missed the refractive index measured below the gap by 3% on average, while Abbe numbers were about a quarter too high, and absorption near the edge was often only half the measured."}, "notes": ["The onsets share the error of HSE06's gap. In our tests on 80 compounds of Cu or Ag, HSE06 missed the measured gap by 0.35 eV on average, and was usually too narrow.", "The remaining notes are on the crystal's structure and ground state.", "r²SCAN puts Cu's and Ag's filled d levels too high, so such a compound's gap is typically 0.6 to 1.1 eV too narrow, and can close."], "values": {"refractive_index_at_long_wavelengths": 2.61, "electronic_permittivity": 6.83, "refractive_index_at_589_nm": 2.77, "birefringence_at_long_wavelengths": 0.008, "birefringence_at_589_nm": 0.004, "abbe_number": 13, "onset_of_direct_absorption_at_1_per_μm_eV": 3.2, "onset_above_band_gap_eV": 0.12, "onset_of_direct_absorption_at_10_per_μm_eV": 3.61, "direct_absorption_at_589_nm_per_μm": 0, "efficiency_of_an_ideal_solar_cell_0.5_μm_thick_by_direct_absorption_percent": 3.0}, "structure": {"cell": {"a": 5.138, "c": 9.849}, "sites": [["Cu", "2a", 0, 0, 0], ["Cu", "2c", 0, 0.5, 0.25], ["Ga", "2b", 0, 0, 0.5], ["B", "2d", 0, 0.5, 0.75], ["S", "8g", 0.2184, 0.2778, 0.8627]], "relaxed_in": "r²SCAN", "starting_structure": "a calculated one from the Open Quantum Materials Database"}, "ground_state": {"method": "r²SCAN", "program": "dft", "energy_above_hull_meV_per_atom": 9, "magnetic_order": "none"}, "notes_on_the_results": {"notes": ["Every transition is moved up by 0.88 eV, which makes the least direct gap 3.08 eV, as in HSE06. That is also its band gap.", "The transition across r²SCAN's least direct gap, at Γ, is allowed: its Kane energy 2|p|²/m is 1.6 eV, as a mean over polarisations (0.00 across c and 4.8 along c). Another strong transition lies only 0.14 eV higher, and isn't counted.", "Some polarisation reaches 1 per μm at 3.10 eV, and at 3.23 eV all of them do, a spread of 0.13 eV. By axis, it is first reached at 3.23 eV across c and 3.10 eV along c.", "Up to 10 eV, the mean ε₂, smoothed, has peaks of 9.1 at 5.1 eV and 11 at 7.2 eV.", "Sunlight (AM1.5G) offers 1.5 mA/cm² above the band gap of 3.08 eV, of which a film 500 nm thick on a mirror, with no reflection at its front, absorbs 1.2. With only the radiative loss of a perfect absorber with that gap, a film's efficiency would be 3.0%."]}, "run_times": {"this_property": ["HSE06 single point with band energies (8 atoms, 75 k-points, bands at 5 k-points): 25 s on 16 vCPUs (AMD EPYC).", "r²SCAN single point with independent-particle optics, 2 runs (8 atoms, 128 k-points): 13 s (1 k-point for the optics, 13 empty bands) and 2.1 min (28 empty bands) on 4 vCPUs (Intel Xeon).", "Together these used 16 vCPU-minutes."]}}